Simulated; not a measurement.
{"formula": "CaCo2BP", "space_group": "I4mm", "property": "relaxed structure and formation energy", "method": {"name": "r²SCAN", "program": "dft", "known_error": "On compounds other than oxides and halides in our tests, it missed measured formation enthalpies by 0.06 eV per atom and volumes by 1.6% on average. Its competing phases and elements may have used any of our builds. Put on one zero, their energies agreed within 0.13 meV per atom in nine of ten, but about one magnetic run in fifty ended in another state."}, "notes": ["A learned potential took the relaxation's first steps, and DFT finished it. No distortion of lower symmetry was looked for, except any that an order of spins or orbitals brings, so the crystal may be unstable against one.", "The hull is built from a list of measured and predicted phases of these elements, in the same method. Most of those were relaxed by a learned potential and then loosely by DFT, which in a few left the potential's cell as it was.", "In our tests the cohesive energies of 22 transition metals missed by 0.4 eV per atom on average, and a compound carries its elements' errors in proportion.", "The states at the Fermi level are averaged over about 0.1 eV.", "Our list of phases has no other structure of this formula, so none was compared.", "r²SCAN puts the magnetic metals Cr, Fe and Co too low in energy beside many of their compounds, so one that has been made can seem unstable, most of all where that element is among its competing phases. In our tests, the formation energies of CoSb, Co₂P, Zr₂Co, HfCo₂, FeGe, FeSi and Cr₃Si lay about 0.1 to 0.2 eV per atom above measured ones, but those of Pt's alloys with Cr or Fe (CrPt₃, FePt, FePt₃ and Fe₃Pt) lay about as far below."], "values": {"formation_energy_eV_per_atom": -0.599, "energy_above_hull_meV_per_atom": 64, "cohesive_energy_eV_per_atom": 4.82, "band_gap_eV": 0.0, "states_at_fermi_level_per_eV_per_atom": 0.31, "unenhanced_sommerfeld_coefficient_mJ_per_K2_per_mol_of_atoms": 0.73, "density_g_per_cm3": 4.94, "volume_Å3_per_atom": 13.44, "magnetic_order": "none", "dimensions_of_bonding": 3, "is_polar": true, "nearest_neighbours_Å": {"Co–B": 1.99, "Co–P": 2.16, "Ca–P": 2.96}, "neighbours": {"Ca": "4 P at 2.96 Å [CaP₄, all to one side, with angles of 75 and 118°; 1 more P at 3.67 Å]", "Co": "2 B at 1.99 Å, 2 P at 2.16 Å and 4 Co at 2.55 Å [CoB₂P₂ tetrahedron, angles 104 to 130°]", "B": "4 Co at 1.99 Å", "P": "4 Co at 2.16 Å and 4 Ca at 2.96 Å"}, "shortest_distances_of_other_pairs_Å": {"Ca–B": 3.02, "Ca–Co": 3.05, "Ca–Ca": 3.6}, "lowest_mixture_of_other_formulas": [{"formula": "CoB", "space_group": "Pnma", "share_of_atoms": 0.4, "formation_energy_eV_per_atom": -0.287, "structure_is_from": "the Materials Project"}, {"formula": "Ca3P2", "space_group": "C2/m", "share_of_atoms": 0.25, "formation_energy_eV_per_atom": -1.334, "structure_is_from": "OQMD"}, {"formula": "CaCo2P2", "space_group": "I4/mmm", "share_of_atoms": 0.25, "formation_energy_eV_per_atom": -0.858, "structure_is_from": "the Materials Project"}, {"formula": "Co", "share_of_atoms": 0.1}], "energy_above_that_mixture_meV_per_atom": 64}, "structure": {"cell": {"a": 3.599, "c": 10.374}, "sites": [["Ca", "2a", 0, 0, 0], ["Co", "4b", 0, 0.5, 0.2378], ["B", "2a", 0, 0, 0.6567], ["P", "2a", 0, 0, 0.3537]], "relaxed_in": "r²SCAN", "before_relaxation": {"source": "a calculated one from the Open Quantum Materials Database", "space_group": "I4mm", "cell": {"a": 3.632, "c": 10.252}, "sites": [["Ca", "2a", 0, 0, 0], ["Co", "4b", 0, 0.5, 0.2379], ["B", "2a", 0, 0, 0.6533], ["P", "2a", 0, 0, 0.3577]]}}, "notes_on_the_results": {"notes": ["Through its 4 P, Ca shares edges with 4 Ca, and corners with 4 Ca (Ca–P–Ca 118°). That count leaves out Co and B.", "The strongest bonds, judged by their lengths, form a three-dimensional network only if contacts that aren't among the listed neighbours are counted too, of which the shortest is Ca–Co at 3.05 Å.", "The formation energy is relative to fcc Ca, ferromagnetic fcc Co (lower in r²SCAN than its usual form), α-rhombohedral B and black P (measured enthalpies usually start from red P or else from white P, which lies higher).", "No lower state came from starting with parallel or opposed spins."]}, "run_times": {"relaxation_and_ground_state": ["The learned potential PET-OMat, first guess at the structure, which DFT may not use (5 atoms): 10 s on 4 vCPUs (AMD EPYC).", "r²SCAN single point, 10 runs: from 5 s (5 atoms, 512 k-points, light settings) to 77 s (10 atoms, 256 k-points, spin-polarised, light settings) on 4 vCPUs (Intel Xeon), summing to 3.7 min.", "r²SCAN relaxation (5 atoms, 576 k-points, 5 steps): 39 s on 4 vCPUs (Intel Xeon).", "r²SCAN single point with band energies (5 atoms, 800 k-points, bands at 284 k-points): 42 s on 4 vCPUs (Intel Xeon).", "Together these used 21 vCPU-minutes."]}}